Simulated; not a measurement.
{"formula": "Mg3AgAu12", "space_group": "P4/mmm", "property": "electric field gradients and quadrupole couplings", "method": {"name": "r²SCAN", "program": "dft", "known_error": "In our tests on 74 crystals, 83 quadrupole couplings of various elements lay typically 10% from the measured ones, and within 25% four times in five, though small ones can be far off."}, "notes": ["The gradients are for atoms at rest. Vzz is the tensor's principal value of largest size. A coupling is the size of eQVzz/h, for the isotope's tabulated quadrupole moment Q (Stone, IAEA, INDC(NDS)-0833, 2021). A site's number counts its element's sites in the structure's order. The gradients are calculated with harder PAW data than usual, which can change the gradients at elements other than Au by about a tenth.", "Spin–orbit coupling is left out, which can move the gradients at and beside Au. In our tests it moved some heavy elements' by next to nothing, and Bi's in Bi₂Se₃ by over half."], "caution": "Some of these results are doubtful; see the notes after them.", "values": {"sites": {"Mg1": {"Vzz_1e21_V_per_m2": 0.01}, "Mg2": {"Vzz_1e21_V_per_m2": -0.06, "asymmetry": 0.0, "isotope": "25Mg", "quadrupole_coupling_size_MHz": 0.284, "highest_NQR_line_MHz": 0.085}, "Ag": {"Vzz_1e21_V_per_m2": null}}}, "structure": {"cell": {"a": 4.116, "c": 16.361}, "sites": [["Mg", "1a", 0, 0, 0], ["Mg", "2g", 0, 0, 0.2507], ["Ag", "1b", 0, 0, 0.5], ["Au", "1c", 0.5, 0.5, 0], ["Au", "1d", 0.5, 0.5, 0.5], ["Au", "2h", 0.5, 0.5, 0.2488], ["Au", "4i", 0, 0.5, 0.1246], ["Au", "4i", 0, 0.5, 0.3728]], "relaxed_in": "r²SCAN", "starting_structure": "a calculated one from the Alexandria database"}, "ground_state": {"method": "r²SCAN", "program": "dft", "energy_above_hull_meV_per_atom": 12, "magnetic_order": "none"}, "notes_on_the_results": {"notes": ["In 10²¹ V/m², Vzz comes out as +0.45 (asymmetry 0.00) at Ag. That isn't given as a value, since it changes much with the k-points.", "At Au1, a coarser mesh of k-points changes the gradient by 8%.", "At Au2, a coarser mesh of k-points changes the gradient by 23%.", "At Au4, a coarser mesh of k-points changes the gradient by 6%.", "At Au5, a coarser mesh of k-points changes the gradient by 12%.", "By Löwdin's projections, Au1's d orbitals hold 9.78 electrons, and dxy + dx²−y² − (dxz + dyz)/2 − dz² is +0.02, with z along the axis of Vzz; Au3's d orbitals hold 9.78 electrons, and dxy + dx²−y² − (dxz + dyz)/2 − dz² is +0.02, with z along the axis of Vzz; Au4's d orbitals hold 9.79 electrons, and dxy + dx²−y² − (dxz + dyz)/2 − dz² is +0.02, with z along the axis of Vzz. These counts move charge from anions to cations, so they compare only between sites with like neighbours, and to about 0.03 electron. A positive imbalance makes Vzz more positive, but uneven p orbitals, which aren't counted, often outweigh it.", "At Mg1 and Mg2, a coarser mesh of k-points may change the gradient by up to a quarter, or by 0.04 × 10²¹ V/m² where it is small.", "At Mg1 the asymmetry comes out as 0.00, and 25Mg's coupling and highest NQR line as 0.027 and 0.008 MHz. Only Vzz is given as a value, and it shows only that the gradient is near zero, since in a metal so small a one may be mostly the k-mesh's noise."]}, "run_times": {"this_property": ["r²SCAN single point with electric field gradients (16 atoms, 676 k-points, 800 eV cutoff): 50 s on 16 vCPUs (Intel Xeon).", "r²SCAN single point with electric field gradients (16 atoms, 324 k-points, 800 eV cutoff): 2.2 min on 4 vCPUs (Intel Xeon).", "r²SCAN single point (16 atoms, 768 k-points): 50 s on 16 vCPUs (Intel Xeon).", "Together these used 35 vCPU-minutes."]}}